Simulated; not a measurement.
{"step": "Al(N(CH3)2)F* → Al(N(CH3)2)* + F*", "face": "Al₃Ti(110)", "about": "Part of a network of reactions for the thermal atomic layer deposition of Al3Ti on itself. The slab was cut from the crystal at rev-vdW-DF2's lattice (a = 3.833, c = 8.610 Å), and is 8.1 Å thick, with its lowest 57% of atoms held and Al outermost. In rev-vdW-DF2 it had the lowest surface energy of 23 endings of 9 low-index faces that aren't polar, each in its smallest cell, at chemical potentials midway between those of the film's equilibria with its two neighbouring solids. In rev-vdW-DF2's tests of this slab with Cl, CO and an adatom, a finer k-mesh than the energies' moved an energy of adsorption by up to 0.03 eV (1.9%), a wider cell (where the site was the same) by 0.007 eV (0.5%), and more held layers by 0.07 eV (4.5%), where the percentages are of those energies' mean size.", "method": "Plane-wave PAW DFT in our DFT code. rev-vdW-DF2 made the structures and vibrations, from starts that learned potentials proposed, and r²SCAN+rVV10, optB88-vdW and RPBE are single points on those structures. optB88-vdW is close kin to rev-vdW-DF2, so their agreement shows little, and RPBE has no dispersion, so it binds large fragments too weakly. A star marks what is adsorbed. Each fragment is alone in its cell on a clean face, where a film that grows is crowded and rough. Energies are electronic, with no zero-point energy unless they say so. The slab is Al66Ti18, with its lowest 48 atoms held, in a cell of 1.40 nm² by 27.5 Å, with a dipole correction. Its k-mesh is 2×2 shifted for structures and 3×3 shifted for energies, which are extrapolated from a Gaussian smearing of 0.2 eV. Each energy had a search for lower electronic states. rev-vdW-DF2's also tested for a magnet, and the other methods have spin only where it found one. Wavenumbers are with the slab held still, so by the reduced mass the stretch of a bond to one of its atoms is too low, by up to about half where that atom is much the lighter. Reactants and products are each at their lowest found, and apart, from runs that aren't among those timed here. Atoms count as bonded within 1.22 times the sum of their covalent radii plus 0.1 Å, and hollows of different stacking aren't told apart.", "search": "The learned potential PET-MAD began 18 scans and 40 guesses with the bonds half made, and refined the lowest, which it also tried at 24 other places. Another learned potential climbed from 32 copies of the lowest tops. DFT tried 4 of the lowest paths, and a lower one may exist. Moves between sites and conformers are taken to be faster than the step. One calculator jumped between all these structures, which is the likely cause of any warning on its trajectory's energy.", "known_errors": ["Against 15 barriers of small molecules on Ru, Rh, Ir and NiAl, derived from measurements (three are those of functionals that match molecular beams, one of them RPBE), the mean absolute error was 0.41 eV (46% of the mean size) in rev-vdW-DF2, 0.50 (55%) in r²SCAN+rVV10, 0.35 (39%) in optB88-vdW and 0.16 (18%) in RPBE. On average rev-vdW-DF2 put the 7 from the gas 0.56 eV (77%) too low, the 5 splittings on the surface 0.29 eV (31%) too low and the 3 recombinations 0.28 eV (22%) too high. In rev-vdW-DF2, 29 differences between them of over 0.2 eV (0.87 on average) were 58% off, and 86% had the right sign. So rev-vdW-DF2 missed our pass mark (0.2 eV and 25%, with differences under 50% off and 85% right in sign). RPBE met it. Trends between faces are barely tested. No measured case had a halogen, a precursor or a large ligand, or was on Mo or a silicide.", "In all 26 whole reactions that were checked against tabulated enthalpies (of metal halides, carbonyls and RuO₄), all four methods put the way from the gaseous precursor to the film too far uphill, by a mean 1.6 to 1.9 eV a molecule (47% to 57% of the mean size). Their spread doesn't show this error, and how it's shared among the steps is unknown.", "A random 162 steps were searched again on PET-MAD alone, about three times as hard and from another seed. In rev-vdW-DF2 its top was over 0.1 eV lower (about 14% of a typical barrier) in 24, and that much higher in 11. Only 10 of the lower ones were converged saddles that lead to the products, and those were at most 0.5 eV lower.", "As a test of the program alone, VASP made r²SCAN+rVV10 single points on the same structures for 1099 steps of smaller fragments without spin. Its barriers differed from our DFT code's by a mean 0.004 eV (0.6% of their mean size), and by at most 0.03."], "outcome": "The top is a saddle that was converged on DFT's forces, with a negative curvature along its mode. DFT relaxations from its two sides gave the structures before and after it. Those could stop at 0.05 eV/Å, so either may be a shelf and no true minimum.", "top_above_the_reactants_eV": {"rev-vdW-DF2": 1.01, "r²SCAN+rVV10": 1.14, "optB88-vdW": 1.03, "RPBE": 1.04, "range": "0.13 eV, 12% of their mean size (0.13 eV without RPBE)"}, "reaction_energy_eV": {"rev-vdW-DF2": 0.92, "r²SCAN+rVV10": 1.0, "optB88-vdW": 0.95, "RPBE": 0.98, "range": "0.08 eV, 8% of their mean size (0.08 eV without RPBE)", "signs": "agree"}, "rates": {"about": "By transition-state theory, at kT/h over the highest in free energy of the top and the two sides, with no tunnelling, diffusion or count of equivalent paths. Where two fragments meet, a constant is per site, and is to be multiplied by both coverages. The adsorbate's atoms vibrate harmonically on a rigid slab, with imaginary modes and those under 50 cm⁻¹ raised to that, which understates the entropy of what is loosely bound.", "°C": [200, 300, 400], "forward": {"rev-vdW-DF2_zero_point_change_to_the_top_eV": -0.03, "rev-vdW-DF2_prefactor_over_the_top_at_300_°C_per_s": "3.4e+12", "log10_rate_constant_per_s": {"rev-vdW-DF2": [2.0, 3.9, 5.2], "r²SCAN+rVV10": [0.7, 2.8, 4.2], "optB88-vdW": [1.8, 3.7, 5.1], "RPBE": [1.7, 3.7, 5.0], "range": [1.3, 1.1, 1.0], "range_without_RPBE": [1.3, 1.1, 1.0]}}, "backward": {"rev-vdW-DF2_zero_point_change_to_the_top_eV": -0.01, "rev-vdW-DF2_prefactor_over_the_top_at_300_°C_per_s": "5.0e+12", "log10_rate_constant_per_s": {"rev-vdW-DF2": [11.8, 12.0, 12.1], "r²SCAN+rVV10": [11.3, 11.5, 11.7], "optB88-vdW": [11.9, 12.0, 12.1], "RPBE": [12.2, 12.3, 12.3], "range": [0.9, 0.8, 0.6], "range_without_RPBE": [0.6, 0.5, 0.4]}}}, "in_rev-vdW-DF2": {"apart": {"Al(N(CH3)2)F*": "Al to 4 Al and 1 Ti; N to 1 Al", "Al(N(CH3)2)*": "Al to 4 Al and 1 Ti; N to 1 Al", "F*": "F to 2 Al"}, "along_the_path": {"before": {"eV_against_the_top_on_the_structures_mesh": -0.99, "parting_Al1–F11_Å": 1.69, "bonded": "Al to 4 Al and 1 Ti; N to 1 Al"}, "top": {"eV_against_the_top_on_the_structures_mesh": 0.0, "parting_Al1–F11_Å": 3.42, "bonded": "Al to 4 Al and 1 Ti; N to 1 Al; F to 1 Al"}, "after": {"eV_against_the_top_on_the_structures_mesh": -0.12, "parting_Al1–F11_Å": 3.79, "bonded": "Al to 5 Al and 1 Ti; N to 1 Al; F to 2 Al"}}, "at_the_top": {"bonds_to_the_slab_Å": {"Al1–Ti(s)": [2.54], "Al1–Al(s)": [2.64, 2.7, 3.02, 3.09], "N6–Al(s)": [2.12], "F11–Al(s)": [1.76]}, "own_bonds_Å": {"Al1–N6": 1.93, "C2–N6": 1.48, "N6–C7": 1.48}, "bader_charge_e": -1.45, "bader_charges_e": {"Al1": 0.38, "C2": 0.28, "N6": -1.51, "C7": 0.3, "F11": -0.94}, "work_function_eV": {"clean": 4.3, "with_it": 3.85}, "d_band_centre_of_the_bonded_atoms_when_clean_eV": 1.23, "largest_move_of_a_slab_atom_Å": 0.25, "wavenumbers_cm-1": "107i 76 88 103 107 169 183 227 241 251 263 332 390 466 525 888 1020 1072 1096 1131 1207 1384 1410 1417 1434 1438 1454 2894 2897 2954 2962 2968 2986", "structure_Å": "Al1 0.00 0.00 1.16; C2 -2.10 -1.16 2.81; H3 -2.66 -2.09 3.00; H4 -1.92 -0.66 3.78; H5 -2.72 -0.50 2.19; N6 -0.82 -1.46 2.13; C7 0.01 -2.30 3.01; H8 0.98 -2.52 2.53; H9 -0.49 -3.26 3.20; H10 0.21 -1.80 3.97; F11 2.72 2.02 1.61; Ti(s) 0.50 0.02 -1.33; Al(s) -0.99 -2.24 0.17; Al(s) 1.85 2.23 0.10; Al(s) 1.84 -2.06 -0.08; Al(s) -0.92 2.30 0.07"}}, "run_times": ["a search for a fragment's poses with the learned potential PET-MAD (95 atoms): 728 s on 16 vCPUs (AMD EPYC).", "a search for a step's saddles with the learned potential PET-MAD (95 atoms): 514 s on 16 vCPUs (AMD EPYC).", "rev-vdW-DF2 search for a saddle and its ends in our DFT code, with the learned potential PET-MAD choosing the steps, 2 runs (95 atoms): 748 to 839 s each on 16 vCPUs (AMD EPYC, Intel Xeon).", "rev-vdW-DF2 relaxation of a slab in our DFT code (84 atoms): 22 s on 16 vCPUs (AMD EPYC).", "rev-vdW-DF2 single point on a slab in our DFT code, with a search for lower electronic states, 3 runs (84 to 95 atoms): 15 to 220 s each on 16 vCPUs (AMD EPYC).", "r²SCAN+rVV10 single point on a slab in our DFT code, with a search for lower electronic states, 2 runs (84 to 95 atoms): 85 to 138 s each on 16 vCPUs (AMD EPYC).", "optB88-vdW single point on a slab in our DFT code, with a search for lower electronic states, 2 runs (84 to 95 atoms): 29 to 72 s each on 16 vCPUs (AMD EPYC, Intel Xeon).", "RPBE single point on a slab in our DFT code, with a search for lower electronic states, 2 runs (84 to 95 atoms): 21 to 70 s each on 16 vCPUs (AMD EPYC).", "searches for saddles and their ends with a learned potential, and not DFT (95 atoms): 29 s on one shared H100.", "rev-vdW-DF2 force constants of an adsorbate by finite differences in our DFT code, 2 runs (95 atoms): 519 to 918 s each on 16 vCPUs (AMD EPYC, Intel Xeon)."]}